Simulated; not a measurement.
{"formula": "La3Ir3Si7", "space_group": "Amm2", "property": "electric field gradients and quadrupole couplings", "method": {"name": "r²SCAN", "program": "dft", "known_error": "These runs use's own PAW data, which differ from the ground state's."}, "notes": ["The gradients are for atoms at rest. Vzz is the tensor's principal value of largest size. A coupling is the size of eQVzz/h, for the isotope's tabulated quadrupole moment Q (Stone, IAEA, INDC(NDS)-0833, 2021). A site's number counts its element's sites in the structure's order.", "Spin–orbit coupling is left out, which can move the gradients at and beside Ir. In our tests it moved some heavy elements' by next to nothing, and Bi's in Bi₂Se₃ by over half."], "caution": "Some of these results are doubtful; see the notes after them.", "structure": {"cell": {"a": 4.313, "b": 4.251, "c": 26.831}, "sites": [["La", "2a", 0, 0, 0], ["La", "2a", 0, 0, 0.3686], ["La", "2b", 0.5, 0, 0.6823], ["Ir", "2a", 0, 0, 0.234], ["Ir", "2b", 0.5, 0, 0.5523], ["Ir", "2b", 0.5, 0, 0.8224], ["Si", "2a", 0, 0, 0.1474], ["Si", "2a", 0, 0, 0.5924], ["Si", "2a", 0, 0, 0.7778], ["Si", "2b", 0.5, 0, 0.093], ["Si", "2b", 0.5, 0, 0.2776], ["Si", "2b", 0.5, 0, 0.4618], ["Si", "2b", 0.5, 0, 0.9108]], "relaxed_in": "r²SCAN", "starting_structure": "a guess, made by putting other elements into another crystal's structure, and relaxing or resizing it with learned potentials"}, "values": {"sites": {"La1": {"Vzz_1e21_V_per_m2": 4.57, "asymmetry": 0.27, "isotope": "139La", "quadrupole_coupling_size_MHz": 22.8, "highest_NQR_line_MHz": 4.84}, "La2": {"Vzz_1e21_V_per_m2": 3.75, "asymmetry": 0.44, "isotope": "139La", "quadrupole_coupling_size_MHz": 18.7, "highest_NQR_line_MHz": 3.93}, "La3": {"Vzz_1e21_V_per_m2": 4.25, "asymmetry": 0.12, "isotope": "139La", "quadrupole_coupling_size_MHz": 21.1, "highest_NQR_line_MHz": 4.53}, "Ir1": {"Vzz_1e21_V_per_m2": -7.27, "asymmetry": 0.75, "Vzz_axis": "along c (towards a neighbouring Si)", "isotope": "191Ir", "quadrupole_coupling_size_MHz": 143, "highest_NQR_line_MHz": 78.2}, "Ir2": {"Vzz_1e21_V_per_m2": -7.1, "asymmetry": 0.79, "Vzz_axis": "along c (towards a neighbouring Si)", "isotope": "191Ir", "quadrupole_coupling_size_MHz": 140, "highest_NQR_line_MHz": 77.0}, "Ir3": {"Vzz_1e21_V_per_m2": -3.44, "asymmetry": 0.78, "Vzz_axis": "along c (towards a neighbouring Si)", "isotope": "191Ir", "quadrupole_coupling_size_MHz": 67.9, "highest_NQR_line_MHz": 37.2}, "Si1": {"Vzz_1e21_V_per_m2": -3.74, "asymmetry": 0.01}, "Si2": {"Vzz_1e21_V_per_m2": 5.7, "asymmetry": 0.16}, "Si3": {"Vzz_1e21_V_per_m2": -1.87, "asymmetry": 0.91}, "Si4": {"Vzz_1e21_V_per_m2": 6.53, "asymmetry": 0.02}, "Si5": {"Vzz_1e21_V_per_m2": -1.77, "asymmetry": 0.02}, "Si6": {"Vzz_1e21_V_per_m2": 3.65, "asymmetry": 0.05}, "Si7": {"Vzz_1e21_V_per_m2": 3.66, "asymmetry": 0.18}}}, "ground_state": {"method": "r²SCAN", "program": "dft", "energy_above_hull_meV_per_atom": 4, "magnetic_order": "none"}, "notes_on_the_results": {"notes": ["At Ir3, a coarser mesh of k-points changes the gradient by 15%.", "By Löwdin's projections in the DFT code, Ir1's d orbitals hold 8.12 electrons, and dxy + dx²−y² − (dxz + dyz)/2 − dz² is −0.02, with z along the axis of Vzz; Ir2's d orbitals hold 8.10 electrons, and dxy + dx²−y² − (dxz + dyz)/2 − dz² is −0.07, with z along the axis of Vzz; Ir3's d orbitals hold 8.12 electrons, and dxy + dx²−y² − (dxz + dyz)/2 − dz² is −0.04, with z along the axis of Vzz. These counts move charge from anions to cations, so they compare only between sites with like neighbours, and to about 0.03 electron. A positive imbalance makes Vzz more positive, but uneven p orbitals, which aren't counted, often outweigh it.", "The gradient at Ir1, Ir2 and Ir3 is less sure than the known error says.", "At La1, La2, La3, Si1, Si2, Si3, Si4, Si5, Si6 and Si7, a coarser mesh of k-points may change the gradient by up to a quarter, or by 0.04 × 10²¹ V/m² where it is small.", "Where the asymmetry is near 1, Vzz's sign and axis say little."]}, "run_times": {"this_property": ["r²SCAN single point with electric field gradients (13 atoms, 810 k-points): 2.2 min on 4 vCPUs (Intel Xeon).", "r²SCAN single point with electric field gradients on a coarser k-mesh as a check (13 atoms, 480 k-points): 61 s on 4 vCPUs (Intel Xeon).", "r²SCAN single point (13 atoms, 480 k-points): 26 s on 16 vCPUs (AMD EPYC).", "Together these used 20 vCPU-minutes."]}}